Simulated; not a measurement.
{"formula": "Sr2AgGa3", "space_group": "Fmmm", "property": "Bader charges", "method": {"name": "r²SCAN, with Bader's analysis of the density", "program": "our DFT code", "known_error": "In our tests on over 100 crystals, our DFT code's and VASP's mean charges of an element differed by 0.01 e in the median, and by about 0.3 e at most, in perchlorates, where our DFT code's match a calculation with all the electrons."}, "notes": ["A Bader charge is not an oxidation state: in a salt it's usually smaller, and in an alloy it also counts how the atoms share the space.", "Our own script averages the atoms' charges, and gives any maximum of the density on a bond between two like atoms of a non-metal or metalloid to those atoms.", "Electrons between the atoms, as in an electride, count as an atom's unless the density has a maximum there."], "values": {"mean_charges_e": {"Sr": 1.38, "Ag": -0.79, "Ga": -0.66}, "mean_basin_volumes_Å3": {"Sr": 20.3, "Ag": 29.5, "Ga": 28.0}}, "structure": {"cell": {"a": 8.734, "b": 9.039, "c": 15.625}, "sites": [["Sr", "8f", 0.25, 0.25, 0.25], ["Sr", "8g", 0.2363, 0, 0], ["Ag", "8i", 0, 0, 0.1677], ["Ga", "8i", 0, 0, 0.3384], ["Ga", "16m", 0, 0.2396, 0.4183]], "relaxed_in": "r²SCAN", "starting_structure": "a calculated one from the Alexandria database"}, "ground_state": {"method": "r²SCAN", "program": "our DFT code", "energy_above_hull_meV_per_atom": 43, "magnetic_order": "none"}, "run_times": {"this_property": ["Our DFT code, r²SCAN single point with Bader charges (12 atoms, 288 k-points): 9 s on 16 vCPUs (AMD EPYC)."]}}